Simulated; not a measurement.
{"formula": "Rh8In", "space_group": "I4/mmm", "property": "relaxed structure and formation energy", "method": {"name": "r²SCAN", "program": "dft", "known_error": "On alloys and other crystals with few anions or none in our tests, it missed measured formation enthalpies by 0.05 eV per atom and volumes by 1.5% on average. Its competing phases and elements may have used any of our builds. Put on one zero, their energies agreed within 0.13 meV per atom in nine of ten, but about one magnetic run in fifty ended in another state."}, "notes": ["A learned potential took the relaxation's first steps, and DFT finished it. No distortion of lower symmetry was looked for, except any that an order of spins or orbitals brings, so the crystal may be unstable against one.", "The hull is built from a list of measured and predicted phases of these elements, in the same method. Most of those were relaxed by a learned potential and then loosely by DFT, which in a few left the potential's cell as it was.", "In our tests the cohesive energies of 22 transition metals missed by 0.4 eV per atom on average, and a compound carries its elements' errors in proportion.", "The states at the Fermi level are averaged over about 0.1 eV.", "A label such as Rh1 counts that element's sites, in the structure's order.", "The formation energy is relative to fcc Rh and tetragonal In.", "Our list of phases has no other structure of this formula, so none was compared.", "The calculation leaves out spin–orbit coupling, which is strong on Rh, and can change or remove the moments, and with them the order and any gap."], "caution": "Some of these results are doubtful; see the notes after them.", "structure": {"cell": {"a": 8.203, "c": 3.856}, "sites": [["Rh", "8h", 0.3273, 0.3273, 0], ["Rh", "8i", 0.3376, 0, 0], ["In", "2a", 0, 0, 0]], "relaxed_in": "r²SCAN", "before_relaxation": {"source": "a calculated one from the Open Quantum Materials Database", "space_group": "I4/mmm", "cell": {"a": 8.266, "c": 3.895}, "sites": [["Rh", "8h", 0.3267, 0.3267, 0], ["Rh", "8i", 0.337, 0, 0], ["In", "2a", 0, 0, 0]]}}, "values": {"formation_energy_eV_per_atom": -0.047, "energy_above_hull_meV_per_atom": 67, "cohesive_energy_eV_per_atom": 5.15, "band_gap_eV": 0.0, "states_at_fermi_level_per_eV_per_atom": 1.38, "unenhanced_sommerfeld_coefficient_mJ_per_K2_per_mol_of_atoms": 3.26, "density_g_per_cm3": 12.01, "volume_Å3_per_atom": 14.41, "magnetic_order": "ferromagnetic", "kind_of_order_is_decided_in_this_method": true, "net_moment_μB_per_formula_unit": 3.5, "dimensions_of_bonding": 3, "is_polar": false, "nearest_neighbours_Å": {"Rh–Rh": 2.63, "Rh–In": 2.77}, "neighbours": {"Rh1": "10 Rh at 2.63 to 2.83 Å and 2 In at 2.78 Å [cuboctahedron]", "Rh2": "11 Rh at 2.66 to 2.75 Å and 1 In at 2.77 Å [cuboctahedron]", "In": "12 Rh (4 at 2.77 and 8 at 2.78 Å) [cuboctahedron]"}, "shortest_distances_of_other_pairs_Å": {"In–In": 3.86}, "lowest_mixture_of_other_formulas": [{"formula": "Rh", "share_of_atoms": 0.778}, {"formula": "RhIn", "space_group": "Pm-3m", "share_of_atoms": 0.222, "formation_energy_eV_per_atom": -0.515, "structure_is_from": "the Materials Project"}], "energy_above_that_mixture_meV_per_atom": 67}, "notes_on_the_results": {"notes": ["DFT often gives a metal weak moments that the real one lacks, so this one's may not be real."]}, "run_times": {"relaxation_and_ground_state": ["The learned potential PET-MAD, first guess at the structure, which DFT may not use (9 atoms): 17 s on 4 vCPUs (AMD EPYC).", "r²SCAN single point, 19 runs: from 9 s (9 atoms, 320 k-points, light settings) to 47 s (9 atoms, 320 k-points, spin-polarised, light settings) on 4 vCPUs (Intel Xeon), summing to 10 min.", "r²SCAN single point, 8 runs (spin-polarised, light settings): from 6 s (18 atoms, 160 k-points) to 26 s (9 atoms, 320 k-points) on 16 vCPUs, summing to 2.1 min.", "r²SCAN relaxation, 2 runs (9 atoms, 320 k-points, spin-polarised, 5 steps): 15 to 17 s each on 16 vCPUs (Intel Xeon).", "r²SCAN relaxation (9 atoms, 320 k-points, 6 steps): 20 s on 4 vCPUs (Intel Xeon).", "r²SCAN single point, 3 runs (9 atoms, 320 k-points, spin-polarised, light settings): 65 s to 4.8 min each on 4 vCPUs (Intel Xeon), summing to 9.4 min.", "r²SCAN single point, 5 runs (9 atoms, 320 k-points, spin-polarised, light settings): 23 s to 3.0 min each on 16 vCPUs, summing to 7.4 min.", "r²SCAN single point with band energies (9 atoms, 648 k-points, bands at 159 k-points, spin-polarised): 11 s on 16 vCPUs (AMD EPYC).", "Together these used 4.1 vCPU-hours."]}}